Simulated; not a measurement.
{"formula": "Ag3Au2Zn9", "space_group": "C2/m", "property": "Mössbauer parameters", "of": {"nucleus": "197Au"}, "method": {"name": "r²SCAN", "program": "dft", "known_error": "Those of linear gold(I) were 11 to 38% too small, and those of square-planar gold(III) up to 1.9 mm/s off, most of all where the measured one is near zero."}, "notes": ["Spin–orbit coupling is left out, which can move the gradients at and beside Au. In our tests it moved some heavy elements' by next to nothing, and Bi's in Bi₂Se₃ by over half."], "values": {"sites": {"Au": {"isomer_shift_mm_per_s": null, "quadrupole_splitting_mm_per_s": 1.52, "Vzz_1e21_V_per_m2": 14.3, "asymmetry": 0.04, "Vzz_axis": "at 57° to its shortest bond (to Zn)"}}}, "structure": {"cell": {"a": 10.48, "b": 9.941, "c": 4.399, "beta": 104.71}, "sites": [["Ag", "2a", 0, 0, 0], ["Ag", "4i", 0.2666, 0, 0.1451], ["Au", "4h", 0, 0.3488, 0.5], ["Zn", "2b", 0, 0.5, 0], ["Zn", "8j", 0.1365, 0.2653, 0.0726], ["Zn", "8j", 0.1437, 0.1257, 0.5696]], "relaxed_in": "r²SCAN", "starting_structure": "a calculated one from the Alexandria database"}, "ground_state": {"method": "r²SCAN", "program": "dft", "energy_above_hull_meV_per_atom": 66, "magnetic_order": "none"}, "notes_on_the_results": {"notes": ["The parameters are for atoms at rest. Velocities are for the γ ray of 77.3 keV. The splitting has the sign of eQVzz, for the ground level's tabulated quadrupole moment Q of +547 mb (Stone, IAEA, INDC(NDS)-0833, 2021).", "At Au the isomer shift comes out as +2.45 mm/s.", "By Löwdin's projections in the DFT code, Au's d orbitals hold 9.77 electrons, and dxy + dx²−y² − (dxz + dyz)/2 − dz² is −0.03, with z along the axis of Vzz. These counts move charge from anions to cations, so they compare only between sites with like neighbours, and to about 0.03 electron. A positive imbalance makes Vzz more positive, but uneven p orbitals, which aren't counted, often outweigh it.", "The isomer shift is against a source in Pt, from the density at the nucleus by a straight line that is fitted to the measured shifts of 12 sites. It misses those by nearly a fifth of their range, so the shift isn't given as a value."]}, "run_times": {"this_property": ["r²SCAN single point with electric field gradients (14 atoms, 972 k-points): 18 s on 16 vCPUs (Intel Xeon).", "r²SCAN single point with electric field gradients on a coarser k-mesh as a check (14 atoms, 432 k-points): 98 s on 4 vCPUs (Intel Xeon).", "r²SCAN single point (14 atoms, 432 k-points): 36 s on 16 vCPUs (Intel Xeon).", "Together these used 21 vCPU-minutes."]}}